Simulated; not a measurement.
{"formula": "RhIrZnSi", "space_group": "F-43m", "property": "relaxed structure and formation energy", "method": {"name": "r²SCAN", "program": "our DFT code", "known_error": "On alloys and other crystals with few anions or none in our tests, it missed measured formation enthalpies by 0.05 eV per atom and volumes by 1.5% on average. Its competing phases and elements may have used any of our builds. Put on one zero, their energies agreed within 0.13 meV per atom in nine of ten, but about one magnetic run in fifty ended in another state."}, "notes": ["A learned potential took the relaxation's first steps, and DFT finished it. No distortion of lower symmetry was looked for, except any that an order of spins or orbitals brings, so the crystal may be unstable against one.", "The values with spin–orbit coupling rest on a further run, with no atom moved. All the others leave it out. In our tests on six compounds, our DFT code and VASP differed by 0.01 eV per atom on average in the coupling's effect on the formation energy.", "The hull is built from a list of measured and predicted phases of these elements, in the same method. Most of those were relaxed by a learned potential and then loosely by DFT, which in a few left the potential's cell as it was.", "In our tests the cohesive energies of 22 transition metals missed by 0.4 eV per atom on average, and a compound carries its elements' errors in proportion.", "The states at the Fermi level are averaged over about 0.1 eV.", "The formation energy is relative to fcc Rh, fcc Ir, hcp Zn and diamond Si.", "Our list of phases has no other structure of this formula, so none was compared."], "values": {"formation_energy_eV_per_atom": -0.573, "energy_above_hull_meV_per_atom": 77, "cohesive_energy_eV_per_atom": 5.25, "band_gap_eV": 0.0, "states_at_fermi_level_per_eV_per_atom": 0.4, "unenhanced_sommerfeld_coefficient_mJ_per_K2_per_mol_of_atoms": 0.95, "density_g_per_cm3": 12.46, "volume_Å3_per_atom": 12.95, "magnetic_order": "none", "formation_energy_with_spin_orbit_eV_per_atom": -0.559, "band_gap_with_spin_orbit_eV": 0.0, "states_at_fermi_level_with_spin_orbit_per_eV_per_atom": 0.41, "dimensions_of_bonding": 3, "is_polar": false, "nearest_neighbours_Å": {"Ir–Zn": 2.56, "Rh–Si": 2.56, "Rh–Zn": 2.56}, "neighbours": {"Rh": "4 Zn at 2.56 Å, 4 Si at 2.56 Å and 6 Ir at 2.96 Å", "Ir": "4 Zn at 2.56 Å, 4 Si at 2.56 Å and 6 Rh at 2.96 Å", "Zn": "4 Rh at 2.56 Å, 4 Ir at 2.56 Å and 6 Si at 2.96 Å", "Si": "4 Rh at 2.56 Å, 4 Ir at 2.56 Å and 6 Zn at 2.96 Å"}, "lowest_mixture_of_other_formulas": [{"formula": "Rh3Zn2Si", "space_group": "Cmmm", "share_of_atoms": 0.5, "formation_energy_eV_per_atom": -0.696, "structure_is_from": "Alexandria"}, {"formula": "Ir3Si2", "space_group": "P-3m1", "share_of_atoms": 0.232, "formation_energy_eV_per_atom": -0.68, "structure_is_by_analogy": true}, {"formula": "IrSi", "space_group": "Pnma", "share_of_atoms": 0.148, "formation_energy_eV_per_atom": -0.731, "structure_is_from": "the Materials Project"}, {"formula": "Ir4Zn9", "space_group": "I4/mmm", "share_of_atoms": 0.12, "formation_energy_eV_per_atom": -0.305, "structure_is_from": "our own calculations"}], "energy_above_that_mixture_meV_per_atom": 77}, "structure": {"cell": {"a": 5.917}, "sites": [["Rh", "4a", 0, 0, 0], ["Ir", "4b", 0.5, 0.5, 0.5], ["Zn", "4c", 0.25, 0.25, 0.25], ["Si", "4d", 0.75, 0.75, 0.75]], "relaxed_in": "r²SCAN", "before_relaxation": {"source": "a calculated one from the Alexandria database", "space_group": "F-43m", "cell": {"a": 5.979}, "sites": [["Rh", "4a", 0, 0, 0], ["Ir", "4b", 0.5, 0.5, 0.5], ["Zn", "4c", 0.25, 0.25, 0.25], ["Si", "4d", 0.75, 0.75, 0.75]]}}, "notes_on_the_results": {"notes": ["No lower state came from starting with parallel or opposed spins."]}, "run_times": {"relaxation_and_ground_state": ["The learned potential PET-MAD, first guess at the structure, which DFT may not use (4 atoms): 15 s on 4 vCPUs (AMD EPYC).", "Our DFT code, r²SCAN single point, 8 runs: from 4 s (4 atoms, 9×9×9 k-mesh, light settings) to 24 s (8 atoms, 432 k-points, spin-polarised, light settings) on 4 vCPUs (AMD EPYC), summing to 73 s.", "Our DFT code, r²SCAN relaxation, 2 runs (4 atoms, 4 steps): 7 s (9×9×9 k-mesh) and 16 s (16×16×16 k-mesh) on 4 vCPUs (AMD EPYC).", "Our DFT code, r²SCAN single point with band energies (4 atoms, 1,024 k-points, bands at 145 k-points): 7 s on 4 vCPUs (AMD EPYC).", "Our DFT code, r²SCAN single point with density of states (4 atoms, 14×14×14 k-mesh): 10 s on 4 vCPUs (AMD EPYC).", "Our DFT code, r²SCAN+SOC single point with density of states (4 atoms, 14×14×14 k-mesh): 10 s on 16 vCPUs (AMD EPYC).", "Together these used 11 vCPU-minutes."]}}